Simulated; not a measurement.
{"formula": "Ra2CaWO6", "space_group": "Fm-3m", "property": "relaxed structure and formation energy", "method": {"name": "r²SCAN", "program": "dft", "known_error": "On oxides and halides in our tests, it missed measured formation enthalpies by 0.07 eV per atom and volumes by 1% on average."}, "notes": ["A learned potential took the relaxation's first steps, and DFT finished it. No distortion of lower symmetry was looked for, except any that an order of spins or orbitals brings, so the crystal may be unstable against one.", "The values with spin–orbit coupling rest on a further run, with no atom moved. All the others leave it out.", "The hull is built from a list of measured and predicted phases of these elements, in the same method. Most of those were relaxed by a learned potential and then loosely by DFT, which in a few left the potential's cell as it was.", "In our tests the cohesive energies of 22 transition metals missed by 0.4 eV per atom on average, and a compound carries its elements' errors in proportion.", "The formation energy is relative to bcc Ra, fcc Ca, bcc W and O₂ molecules.", "Our list of phases has no other structure of this formula, so none was compared.", "Nearly all the compounds of Ra from which the hull is built are copies of like elements' compounds, so a missing competing phase is likelier than usual.", "Radium has no stable isotope, so this crystal is radioactive.", "In a wide-gap oxide of Ti, V, Nb, Ta, Mo or W, the gap in r²SCAN is typically 0 to 15% below the measured edge of absorption, by our tests."], "structure": {"cell": {"a": 8.503}, "sites": [["Ra", "8c", 0.25, 0.25, 0.25], ["Ca", "4a", 0, 0, 0], ["W", "4b", 0.5, 0.5, 0.5], ["O", "24e", 0.2728, 0, 0]], "relaxed_in": "r²SCAN", "before_relaxation": {"source": "a guess, made by putting other elements into another crystal's structure, with its cell estimated from like compounds, by learned potentials and a fit to DFT's volumes", "space_group": "Fm-3m", "cell": {"a": 8.588}, "sites": [["Ra", "8c", 0.25, 0.25, 0.25], ["Ca", "4a", 0, 0, 0], ["W", "4b", 0.5, 0.5, 0.5], ["O", "24e", 0.2736, 0, 0]]}}, "values": {"formation_energy_eV_per_atom": -3.015, "energy_above_hull_meV_per_atom": 0, "cohesive_energy_eV_per_atom": 6.02, "band_gap_eV": 3.27, "gap_is_direct": false, "least_direct_gap_eV": 3.29, "density_g_per_cm3": 8.34, "volume_Å3_per_atom": 15.37, "magnetic_order": "none", "formation_energy_with_spin_orbit_eV_per_atom": -3.008, "band_gap_with_spin_orbit_eV": 3.26, "least_direct_gap_with_spin_orbit_eV": 3.28, "dimensions_of_bonding": 3, "is_polar": false, "nearest_neighbours_Å": {"W–O": 1.93, "Ca–O": 2.32, "Ra–O": 3.01}, "neighbours": {"Ra": "12 O at 3.01 Å [RaO₁₂ cuboctahedron]", "Ca": "6 O at 2.32 Å [CaO₆ octahedron]", "W": "6 O at 1.93 Å [WO₆ octahedron]", "O": "1 W at 1.93 Å, 1 Ca at 2.32 Å and 4 Ra at 3.01 Å"}, "shortest_distances_of_other_pairs_Å": {"Ra–Ca": 3.68, "Ra–W": 3.68}, "lowest_mixture_of_other_formulas": [{"formula": "Ra2WO5", "space_group": "Pnma", "share_of_atoms": 0.8, "formation_energy_eV_per_atom": -2.86, "structure_is_by_analogy": true}, {"formula": "CaO", "space_group": "Fm-3m", "share_of_atoms": 0.2, "formation_energy_eV_per_atom": -3.219, "structure_is_from": "the Materials Project"}], "energy_above_that_mixture_meV_per_atom": -83}, "notes_on_the_results": {"notes": ["Through its 12 O, Ra shares faces with 6 Ra, 4 Ca and 4 W, and corners with 12 Ra. Through its 6 O, Ca shares faces with 8 Ra, and corners with 6 W. Through its 6 O, W shares faces with 8 Ra, and corners with 6 Ca.", "The relaxed crystal is itself among the listed phases, one built by analogy with a form of Ba₂CaWO₆.", "No moments survive from a start with parallel spins.", "The band gap is indirect, from Γ to X. The least direct gap lies at X."]}, "run_times": {"relaxation_and_ground_state": ["The learned potential PET-MAD, first guess at the structure, which DFT may not use (10 atoms): 7 s on 4 vCPUs (AMD EPYC).", "r²SCAN single point, 3 runs (10 atoms): from 6 s (4×4×4 k-mesh) to 21 s (4×4×4 k-mesh, spin-polarised) on 4 vCPUs (Intel Xeon), summing to 35 s.", "r²SCAN relaxation (10 atoms, 4×4×4 k-mesh, 5 steps): 22 s on 4 vCPUs (Intel Xeon).", "r²SCAN single point with band energies, 3 runs (10 atoms, 4×4×4 k-mesh): from 6 s (bands at 12 k-points) to 11 s (bands at 32 k-points) on 4 vCPUs (Intel Xeon), summing to 24 s.", "r²SCAN+SOC single point with band energies (10 atoms, 4×4×4 k-mesh, bands at 8 k-points): 45 s on 4 vCPUs (Intel Xeon).", "Together these used 8.9 vCPU-minutes."]}}